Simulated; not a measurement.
{"formula": "Rb4SrF6", "space_group": "R-3c", "property": "spin–orbit splittings at the band edges", "method": {"name": "r²SCAN with spin–orbit coupling", "program": "dft", "known_error": "In our tests on 11 semiconductors with no atom heavier than tellurium, r²SCAN's split-off energies were typically 5% under the measured ones (in Carrier and Wei, arXiv:cond-mat/0403409), while its gaps are usually too narrow, and its spin splittings have had only one test against measurement (Sakano et al., arXiv:1205.3005)."}, "notes": ["The bands, and so the gap, were made self-consistent with spin–orbit coupling, with no atom moved.", "The crystal has an inversion, which with time reversal keeps every level twofold, so no band's spins are split.", "The remaining notes are on the crystal's structure and ground state.", "The gap of a halide in r²SCAN is typically 25 to 35% too narrow, by our tests."], "structure": {"cell": {"a": 10.934, "c": 13.614}, "sites": [["Rb", "6a", 0, 0, 0.25], ["Rb", "18e", 0.3579, 0, 0.25], ["Sr", "6b", 0, 0, 0], ["F", "36f", 0.0266, 0.1881, 0.3966]], "relaxed_in": "r²SCAN", "starting_structure": "a calculated one from the Alexandria database"}, "values": {"r²SCAN_gap_without_the_coupling_eV": 6.62, "r²SCAN_gap_with_the_coupling_eV": 6.6, "valence_top_at": "Γ", "conduction_bottom_at": "Γ", "valence_spin_splitting_meV": 0, "valence_spin_splitting_coefficient_α_eV_Å": 0, "conduction_spin_splitting_meV": 0, "conduction_spin_splitting_coefficient_α_eV_Å": 0}, "ground_state": {"method": "r²SCAN", "program": "dft", "energy_above_hull_meV_per_atom": 49, "magnetic_order": "none"}, "notes_on_the_results": {"notes": ["Without the coupling, neither edge is a threefold level that lies clear of the other bands, so no split-off energy is given."]}, "run_times": {"this_property": ["r²SCAN+SOC single point with band energies (22 atoms, 3×3×3 k-mesh, with a search for the band edges over many further k-points): 21 s on 16 vCPUs (Intel Xeon)."]}}